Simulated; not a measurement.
{"formula": "Cu14ZnGa", "space_group": "Amm2", "property": "orbital make-up of the electronic states", "method": {"name": "r²SCAN, with Löwdin's projections of the states", "program": "our DFT code", "known_error": "In our tests on 61 crystals, our DFT code and VASP agreed within 0.05 eV on a centre and 1 point on a share nine times in ten, but another choice of orbitals often changes a share by 10 to 60% of itself, and typically moves a centre by 0.1 eV, or by 0.3 for an early metal's d and 0.7 for a metal's p."}, "notes": ["Our DFT code projects the states on free atoms' orbitals, made orthogonal by Löwdin's method, and our own script averages over energy, so counts and shares are approximate.", "A shell's centre is the mean energy of the middle 80% of its filled states, over all its element's atoms, and its marks are the means around their 10% and 90% points. Its count includes its share of the bonds, so a formally empty shell has one too.", "In our tests against measurement (in arXiv:1505.05245 and arXiv:2007.11150), r²SCAN put the d states of Zn and Cd 1.6 to 3.2 eV too high.", "Energies are from the Fermi level, and states are counted down to −12 eV, or −17 for Zn 3d, Ga 4s and Ga 4p. A shell may have gaps between its marks, so its centre is a mean and needn't be a level. Weight in a distant band can pull a mark far out, and the centre too.", "Densities of states are of both spins, and are converged to about 5%, except beside narrow peaks and in dips. Those at the Fermi level are averaged over about 0.1 eV, so beside a steep edge they take in its tail."], "caution": "Some of these results are doubtful; see the notes after them.", "values": {"filled_shells": {"Cu 3d": {"electrons_per_atom": 9.8, "centre_eV": -3.11, "lower_mark_eV": -4.6, "upper_mark_eV": -1.9}, "Zn 3d": {"electrons_per_atom": 10.0, "centre_eV": -7.92, "lower_mark_eV": -8.1, "upper_mark_eV": -7.2}, "Ga 4s": {"electrons_per_atom": 1.4, "centre_eV": -7.4, "lower_mark_eV": -10.3, "upper_mark_eV": -1.5}, "Ga 4p": {"electrons_per_atom": 3.1, "centre_eV": -4.3, "lower_mark_eV": -7.8, "upper_mark_eV": -0.7}}, "states_at_the_fermi_level_per_eV_per_atom": 0.31, "mean_states_per_eV_per_atom_in_ranges_from_the_fermi_level": {"−1.5 to 0 eV": 0.36, "−0.3 to 0 eV": 0.3, "0 to 0.3 eV": 0.3, "0 to 1.5 eV": 0.26}, "shares_at_the_fermi_level_percent": {"Cu 3d": 29, "Ga 4p": 10, "Ga 4s": 2, "the rest": 59}, "states_at_the_fermi_level_per_eV_per_atom_of_its_element": {"Cu 3d": 0.1, "Zn 3d": 0.01, "Ga 4s": 0.087, "Ga 4p": 0.47}}, "structure": {"cell": {"a": 8.329, "b": 5.155, "c": 8.758}, "sites": [["Cu", "2a", 0, 0, 0], ["Cu", "2a", 0, 0, 0.4997], ["Cu", "4c", 0.2473, 0, 0.1692], ["Cu", "4c", 0.2465, 0, 0.6693], ["Cu", "4d", 0, 0.2498, 0.2501], ["Cu", "4e", 0.5, 0.2498, 0.5908], ["Cu", "8f", 0.2466, 0.2496, 0.9204], ["Zn", "2b", 0.5, 0, 0.8412], ["Ga", "2b", 0.5, 0, 0.3411]], "relaxed_in": "r²SCAN", "starting_structure": "a calculated one from the Alexandria database"}, "ground_state": {"method": "r²SCAN", "program": "our DFT code", "energy_above_hull_meV_per_atom": 20, "magnetic_order": "none"}, "notes_on_the_results": {"notes": ["Within 1.5 eV of the Fermi level the density of states, per eV and atom and averaged over about 0.1 eV, is highest (0.52) at the lower end of that range. Within 1.5 eV of the Fermi level it is lowest (0.23) at +1.25 eV.", "The rest of the states lies in shells that aren't named, such as most elements' outer s, or in no orbital, as between the atoms. At the Fermi level it is so large that the named shells are a poor description. Most metals' empty p shells aren't projected on, so their neighbours' counts and shares take in part of that weight."]}, "run_times": {"this_property": ["Our DFT code, r²SCAN single point with density of states (16 atoms, 320 k-points, 1,800-point k-mesh for the density of states): 2.7 min on 16 vCPUs (Intel Xeon)."]}}